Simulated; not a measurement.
{"series": "Exchange of hydroxide, oxide or water for HF, to give Ti(IV) with 1 × fluoride, at a net charge of q", "what_changes": "the net charge q, by protons", "about": "These values are gathered from the members' own records, and the series may have further members that aren't given here. A pair of members is compared in the methods that have both. The methods disagree on it if two put it in opposite orders, each by more than any stated margin, and it's otherwise too close to tell if one is within that margin. Signs are counted likewise. A percentage is null where the mean size is within the margin. Agreement between methods doesn't show that they're right.", "quantities": [{"quantity": "log₁₀ K of exchange, with 12 outer waters", "methods_and_checks": ["Single points in def2-TZVPD and SMD water, with any CCSD(T) in a local approximation (DLPNO) and near its basis limit, on B3LYP-D4's structures and vibrations of the lowest forms that a learned potential proposed, at 25 °C. Any CCSD(T) has ωB97M-V's outer waters. All methods share their arrangements, which scatter by about 6 kJ/mol a solute, so small differences between members may be chance. We found too few measured constants of this sort to check it. As a rough guide, this is the check of our binding constants. Against 553 binding constants that were measured, or follow from measured constants, ωB97M-V's values with 12 outer waters were 2.5 powers of ten off on average (50% of their mean size), with a mean error of +1.8.", "The local approximation can err more for a metal's oxo ions than for other species. On seven such reactions it was within 0.04 eV of canonical CCSD(T) for four, and off by 1.0, 2.2 and 2.3 powers of ten for the rest, the last being for HMnO₄'s pKa with no outer waters, which it puts at −2.0 against the canonical −4.3 (about 50% off)."], "members": [{"member": "q = +2", "note": "[TiO(H₂O)₅]²⁺ + HF ⇌ [TiF(OH)(H₂O)₄]²⁺ + H₂O. Its record lists a doubt.", "ωB97M-V": 6.0, "PBE0-D3(BJ)": 5.8, "r²SCAN-D4": 6.7}, {"member": "q = 0", "note": "[Ti(OH)₄(H₂O)₂] + HF ⇌ [TiF(OH)₃(H₂O)₂] + H₂O.", "ωB97M-V": 7.6, "PBE0-D3(BJ)": 7.0, "r²SCAN-D4": 6.6, "CCSD(T)": 7.3}, {"member": "q = −2", "note": "[TiO(OH)₄]²⁻ + HF ⇌ [TiOF(OH)₃]²⁻ + H₂O.", "ωB97M-V": 8.8, "PBE0-D3(BJ)": 8.5, "r²SCAN-D4": 7.5, "CCSD(T)": 8.4}]}, {"quantity": "log₁₀ K of exchange, with no outer waters", "methods_and_checks": ["Single points in def2-TZVPD and SMD water, with any CCSD(T) in a local approximation (DLPNO) and near its basis limit, on B3LYP-D4's structures and vibrations of the lowest forms that a learned potential proposed, at 25 °C. Each species' form was chosen by ωB97M-V, allowing for outer waters, and so needn't be its lowest without them, or in another method. We found too few measured constants of this sort to check it. As a rough guide, this is the check of our binding constants. Against 553 binding constants that were measured, or follow from measured constants, ωB97M-V's values with no outer waters were 9.3 powers of ten off on average (185% of their mean size), with a mean error of +9.3.", "The local approximation can err more for a metal's oxo ions than for other species. On seven such reactions it was within 0.04 eV of canonical CCSD(T) for four, and off by 1.0, 2.2 and 2.3 powers of ten for the rest, the last being for HMnO₄'s pKa with no outer waters, which it puts at −2.0 against the canonical −4.3 (about 50% off)."], "members": [{"member": "q = +2", "note": "[TiO(H₂O)₅]²⁺ + HF ⇌ [TiF(OH)(H₂O)₄]²⁺ + H₂O. Its record lists a doubt.", "ωB97M-V": 3.7, "PBE0-D3(BJ)": 4.3, "r²SCAN-D4": 6.2, "LC-ωPBE-D3(BJ)": 3.3}, {"member": "q = 0", "note": "[Ti(OH)₄(H₂O)₂] + HF ⇌ [TiF(OH)₃(H₂O)₂] + H₂O.", "ωB97M-V": 11.6, "PBE0-D3(BJ)": 11.3, "r²SCAN-D4": 11.8, "LC-ωPBE-D3(BJ)": 12.0, "CCSD(T)": 11.3}, {"member": "q = −2", "note": "[TiO(OH)₄]²⁻ + HF ⇌ [TiOF(OH)₃]²⁻ + H₂O.", "ωB97M-V": 13.1, "PBE0-D3(BJ)": 13.1, "r²SCAN-D4": 13.5, "LC-ωPBE-D3(BJ)": 13.6, "CCSD(T)": 12.7}]}, {"quantity": "the product's shortest bond from the centre to that ligand, in Å", "methods_and_checks": ["B3LYP-D4 in C-PCM water, with no outer waters. Each species' form was chosen by ωB97M-V, allowing for outer waters, and so needn't be its lowest without them, or in another method."], "members": [{"member": "q = +2", "note": "In [TiF(OH)(H₂O)₄]²⁺.", "B3LYP-D4": 1.78}, {"member": "q = 0", "note": "In [TiF(OH)₃(H₂O)₂].", "B3LYP-D4": 1.873}, {"member": "q = −2", "note": "In [TiOF(OH)₃]²⁻.", "B3LYP-D4": 1.942}]}]}